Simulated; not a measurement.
{"formula": "KLiYCl5", "space_group": "C2/c", "property": "band gap", "method": {"name": "HSE06, without phonons or spin–orbit coupling, but for the values that name the coupling", "program": "dft"}, "values": {"band_gap_eV": 6.27, "gap_type": "direct", "valence_top_at": "Γ", "conduction_bottom_at": "Γ", "least_direct_gap_eV": 6.27, "band_gap_with_spin_orbit_eV": 6.26}, "structure": {"cell": {"a": 8.474, "b": 11.75, "c": 9.637, "beta": 111.37}, "sites": [["K", "4e", 0, 0.3573, 0.25], ["Li", "4e", 0, 0.687, 0.25], ["Y", "4a", 0, 0, 0], ["Cl", "4e", 0, 0.0918, 0.25], ["Cl", "8f", 0.1201, 0.198, 0.6177], ["Cl", "8f", 0.1863, 0.4313, 0.9414]], "relaxed_in": "r²SCAN+rVV10", "starting_structure": "a calculated one from the Alexandria database"}, "ground_state": {"method": "r²SCAN+rVV10", "program": "dft", "energy_above_hull_meV_per_atom": 38, "band_gap_eV": 5.34, "magnetic_order": "none"}, "notes_on_the_results": {"notes": ["The gap with spin–orbit coupling is HSE06's, less the 0.01 eV that the coupling takes from the gap in r²SCAN on this structure."], "on_the_method": {"known_error": "In our tests on 19 halides to which it gave over 6 eV, HSE06 was 2 eV narrower than the measured gap on average."}}, "run_times": {"this_property": ["HSE06 single point with band energies (16 atoms, 12 k-points, bands at 4 k-points): 10 s on 16 vCPUs (AMD EPYC).", "r²SCAN single point (16 atoms, 24 k-points): 6 s on 4 vCPUs (AMD EPYC).", "r²SCAN single point (16 atoms, 100 k-points): 6 s on 16 vCPUs (AMD EPYC).", "r²SCAN single point with band energies (16 atoms, 24 k-points, bands at 55 k-points): 5 s on 16 vCPUs (AMD EPYC).", "r²SCAN single point with band energies (16 atoms, 24 k-points, bands at 5 k-points): 17 s on 4 vCPUs (Intel Xeon).", "r²SCAN+SOC single point with band energies (16 atoms, 24 k-points, with a search for the band edges over many further k-points): 13 s on 16 vCPUs (AMD EPYC).", "Together these used 11 vCPU-minutes.", "Of these, the runs added for a study of the band edges with spin–orbit coupling (methods run: r²SCAN, r²SCAN+SOC) used 7.9 vCPU-minutes.", "A calculation may also rest on runs that weren't added for it."]}}